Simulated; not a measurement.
{"property": "core-level binding energies and their shifts (XPS)", "surface": "α-cristobalite SiO₂(101) with 4.9 F per nm²", "species": "TaCl5 (tantalum pentachloride), adsorbed whole. Its Ta is bonded to 1 F of the surface.", "structure_from": "r²SCAN+rVV10 in our DFT code relaxed it, after a search with a learned potential. It's the lowest structure found in which the adsorbate stays whole, and its reactions, which may lead lower, weren't searched for. In that functional it lies at -0.58 eV from the clean slab and the free adsorbate.", "series": ["Core levels after adsorption of the compounds MCl5 on α-cristobalite SiO₂(101) with 4.9 F per nm², changing the central atom M", "Core levels after adsorption of TaCl5 on fluorinated crystalline oxides, changing the oxide", "Core levels after adsorption of TaCl5 on α-cristobalite SiO₂(101), changing how the surface is ended"], "slab": "The slab was cut from the bulk crystal, with two sheets of tetrahedra. Its lowest layers are held at the bulk's places, and their cut bonds are capped with H. Its top was annealed with the learned potential PET-MAD-S 1.6, and r²SCAN+rVV10 then chose among several forms. Here its cell has 56 O, 32 Si, 8 H, 8 F, Ta and 5 Cl in all, on 1.63 nm², which makes 0.61 of the added species per nm².", "definition": "A binding energy is the energy that takes one electron out of that atom's core shell, with the other electrons relaxed and the nuclei held, as in the main line of an X-ray photoelectron spectrum (XPS). It counts from the clean face's vacuum level, with the substrate's own lines held where they are on the clean face, as spectra are aligned in practice. A measured spectrum counts from the sample's Fermi level, and so lies several eV lower, so it's the distances between the lines here, the substrate's included, that compare with one. A shift is this line less the other, so that a positive one is a higher binding energy. Its initial-state part is the change in the depth of the shell's Kohn–Sham level without a hole, and its final-state part is the rest, which is negative where the hole is better screened. Satellites, multiplets and vibrations are left out.", "method": "Plane-wave PAW DFT in VASP 6.6.1, in r²SCAN, HSE06 and PBEsol, all on that one structure, with a cutoff of 450 eV, real-space projectors, Gaussian smearing of 0.05 eV, the Γ point, and the Coulomb kernel cut off across the vacuum. The PAW files are O, Si_GW, H, F, Ta_pv and Cl_GW. Each energy is the difference of two self-consistent total energies, with and without the hole (ΔSCF). The hole is spherical and has no spin, and the rest of the core is frozen. The runs have no spin. The electron leaves the slab. Our own classical correction turns the thin slab, with a hole in every cell, into a thick solid with one hole. It treats the hole as a charge in a layered dielectric (after Komsa and Pasquarello, Phys. Rev. Lett. 110, 095505, 2013), whose permittivity is the slab's own answer to a field in r²SCAN. With a hole the bands' fillings are held, with few or no empty bands, so VASP's warnings of too few bands and of their order are expected. The energy is minimised until a step gains under 3 meV, or for at most 16 steps (twice, if those still gain over 30), in PBEsol from the ground state's orbitals, and then in each other functional from the last one's. That aims at the state which grows out of the ground state, though where the hole pulls an empty level down, electrons can drift into it. Charges are Bader's, from critic2, and count the hole's own. They're only a rough guide to a shift, since a hole makes its atom's basin swell, and the border between two atoms of one element moves easily. So a species' gain of Bader electrons overstates what the hole draws from the slab, most of all where its atom is bonded to the surface. A bond here is a distance within about 0.4 Å of the sum of two covalent radii.", "scale": "The calculation gives only differences, so each functional is made to match one measured line of each element, which no shift depends on: Ta 4f7/2 at 21.6 eV from the Fermi level in tantalum (as given by the X-Ray Data Booklet), with HSE06 made to match r²SCAN on TaCl5 gas instead; Cl 2p3/2 at 207.39 eV in HCl gas (as given by Beach, 1985); F 1s at 694.31 eV in HF gas (as given by Beach, 1985); O 1s at 539.9 eV in H2O gas (as given by Ozaki et al., 2016); Si 2p3/2 at 107.1 eV in SiH4 gas (our estimate from the 107.3 eV that Ozaki et al., 2016 give for Si 2p, which we take for the doublet's centre). ", "known_errors": "Our lab check was on OH, water and small molecules on oxides, half of them on TiO₂. r²SCAN missed 14 measured shifts between two lines of one element in one sample by 0.30 eV on average, or 11% of their mean size (HSE06 by 0.31 eV and PBEsol by 0.29 eV), and by 1.1 at most, and had the right sign in 14 of the 14 of 0.2 eV or more. It missed 4 distances between lines of unlike elements by 0.34 eV on average, or 0.16% (HSE06 by 0.26 eV and PBEsol by 0.53 eV), and by 0.5 at most. That met our own marks. It had no case like this one, with such a species on this sort of substrate, so these values' errors may be larger. A transition metal's own line in a compound is less sure: r²SCAN missed 6 measured shifts of Ti, Cr, Fe and Co between gases by 0.45 eV on average, or 18% (HSE06 by 0.30 eV). The scale of Ta is set in a metallic crystal, and carries over to other materials less well. On such scales r²SCAN's binding energies of gases were off from measurements by -0.1 to +0.1 eV for Sn, -1.2 to -0.3 eV for Ti, -1.1 to -0.3 eV for Cr, +0.3 to +0.4 eV for Fe and +0.2 to +0.9 eV for Co (at most 0.3%), and no other element was tested. A distance between such a line and another element's has that error too, and shifts between like compounds should be surer. On the molecules by which we chose the PAW files, r²SCAN's shifts differed on average from those of all-electron PySCF, whose whole core relaxes, by 0.19 eV for Ta (6%; 3 molecules; 0.07 eV in the final-state part alone), 0.09 eV for Cl (3%; 7 molecules; 0.03 eV in the final-state part alone), 0.03 eV for F (3%; 8 molecules; 0.01 eV in the final-state part alone), 0.03 eV for O (2%; 8 molecules; 0.05 eV in the final-state part alone) and 0.18 eV for Si (7%; 6 molecules; 0.11 eV in the final-state part alone). In tests on a few insulators and semiconductors, a line moved by 0.03 eV on average and 0.16 at most with the holes twice as far apart, at the same coverage (21 holes, in PBEsol); by 0.03 eV on average and 0.10 at most with a thicker slab (9 holes, in PBEsol); by 0.01 eV on average and 0.08 at most with a finer k-mesh (15 holes, in PBEsol); by 0.03 eV on average and 0.13 at most with a cutoff of 600 eV and exact projectors (9 holes, in r²SCAN). Between our thin slabs of one compound, the distance of the substrate's own lines from each other varies by up to about 0.4 eV (0.7 in SrTiO₃). No shift of a surface species from a free molecule was checked against measurements, and such a one also has the error of the face's vacuum level. The lines are for this coverage, and include the field of the species in the other cells. In three PBEsol tests outside metals, a quarter of the coverage moved a line by 0.14 to 0.37 eV, or 14 to 27% of the species' change to the vacuum level. A line also depends on its structure: bonds 0.02 Å shorter moved one molecule's Hf 4f by 0.22 eV.", "substrate": {"about": "Its own lines are of a hole on one atom near the clean slab's middle, which is only 4 Å under its outermost atoms, moved by their initial-state shifts to the mean of that element's atoms there.", "binding_energy_eV": {"Si 2p3/2": {"r²SCAN": 109.78, "HSE06": 109.84, "PBEsol": 109.51}, "O 1s": {"r²SCAN": 538.98, "HSE06": 538.97, "PBEsol": 538.93}}, "electronic_permittivity_in_the_slab's_middle_in_r²SCAN": 2.2, "change_of_the_vacuum_level_from_the_clean_face's_in_r²SCAN_eV": -0.04}, "lines": [{"line": "Ta 4f7/2", "atom": "Ta1", "which_is": "Ta in TaCl5, bonded to 5 Cl, and to F of the surface", "atoms_like_it_with_itself": 1, "bond_lengths_ang": {"Cl": [2.23, 2.3, 2.31, 2.32, 2.34], "surface F": [2.5]}, "height_over_the_clean_face's_outermost_heavy_atom_ang": 1.9, "binding_energy_eV": {"r²SCAN": 33.32, "HSE06": 33.33, "PBEsol": 32.67}, "shifts": [{"from": "free TaCl5's Ta bonded to 5 Cl", "eV": {"r²SCAN": -0.53, "HSE06": -0.51, "PBEsol": -0.58}, "initial-state_part_in_r²SCAN_eV": 0.09, "final-state_part_in_r²SCAN_eV": -0.62}], "in_r²SCAN": {"bader_charge_without_and_with_the_hole_e": [2.51, 2.23], "species'_gain_of_bader_electrons_with_the_hole": 0.07, "correction_for_the_hole's_images_already_included_eV": 2.29}}, {"line": "Cl 2p3/2", "atom": "Cl2", "which_is": "Cl in TaCl5, bonded to Ta", "atoms_like_it_with_itself": 4, "bond_lengths_ang": {"Ta": [2.32]}, "height_over_the_clean_face's_outermost_heavy_atom_ang": 1.4, "binding_energy_eV": {"r²SCAN": 205.07, "HSE06": 205.09, "PBEsol": 205.03}, "shifts": [{"from": "free TaCl5's Cl bonded to Ta (the mean of 5 such atoms, at 205.97 eV in r²SCAN, which lie from 205.54 to 206.26)", "eV": {"r²SCAN": -0.9, "HSE06": -0.91, "PBEsol": -0.94}, "initial-state_part_in_r²SCAN_eV": -0.29, "final-state_part_in_r²SCAN_eV": -0.61}], "in_r²SCAN": {"bader_charge_without_and_with_the_hole_e": [-0.51, 0.1], "species'_gain_of_bader_electrons_with_the_hole": 0.05, "range_of_the_like_atoms'_initial-state_shifts_from_this_one_eV": [-0.01, 0.04], "correction_for_the_hole's_images_already_included_eV": 2.26}}, {"line": "Cl 2p3/2", "atom": "Cl3", "which_is": "Cl in TaCl5, bonded to Ta", "atoms_like_it_with_itself": 1, "bond_lengths_ang": {"Ta": [2.23]}, "height_over_the_clean_face's_outermost_heavy_atom_ang": 4.0, "binding_energy_eV": {"r²SCAN": 206.1, "HSE06": 206.14, "PBEsol": 206.02}, "shifts": [{"from": "free TaCl5's Cl bonded to Ta (the mean of 5 such atoms, at 205.97 eV in r²SCAN, which lie from 205.54 to 206.26)", "eV": {"r²SCAN": 0.13, "HSE06": 0.14, "PBEsol": 0.06}, "initial-state_part_in_r²SCAN_eV": 0.67, "final-state_part_in_r²SCAN_eV": -0.54}], "in_r²SCAN": {"bader_charge_without_and_with_the_hole_e": [-0.44, 0.16], "species'_gain_of_bader_electrons_with_the_hole": 0.06, "correction_for_the_hole's_images_already_included_eV": 2.36}}, {"line": "F 1s", "atom": "F4", "which_is": "surface F bonded to Si, and to Ta of the species", "atoms_like_it_with_itself": 1, "bond_lengths_ang": {"Si": [1.6], "species Ta": [2.5]}, "height_over_the_clean_face's_outermost_heavy_atom_ang": -0.5, "binding_energy_eV": {"r²SCAN": 693.79, "HSE06": 693.74, "PBEsol": 693.59}, "in_r²SCAN": {"bader_charge_without_and_with_the_hole_e": [-0.86, -0.06], "correction_for_the_hole's_images_already_included_eV": 2.1}}], "agreement_of_the_functionals": {"shifts_whose_sign_they_agree_on": 2, "shifts_whose_sign_they_disagree_on": 0, "other_shifts_within_0.1_eV_of_zero_in_one_or_more": 1, "their_mean_span": "0.06 eV, or 12% of the shifts' mean size"}, "clean_face's_top_atoms'_binding_energies_in_r²SCAN_eV": ["F bonded to Si, 0.0 Å deep: 693.33", "F bonded to Si, 0.5 Å deep: 693.37"], "structure": {"about": "In Å, with z along the outward normal. The atoms with lines are numbered, and the rest of the species and the slab's nearest atoms follow.", "cell_ang": [[12.857, 0.0, 0.0], [-2.052, 12.692, 0.0], [0.0, 0.0, 23.0]], "atoms": ["Ta1 0.00 0.00 0.00", "Cl2 -1.73 1.47 -0.46", "Cl3 -0.41 -0.50 2.13", "F4 0.46 0.58 -2.39", "Cl 1.85 -1.33 -0.43", "Cl -1.28 -1.65 -1.06", "Cl 1.41 1.80 0.25", "Si 0.39 -0.03 -3.87", "O 1.00 1.10 -4.83", "O 1.28 -1.36 -3.90", "O -1.13 -0.38 -4.24", "F 4.20 -2.62 -2.36", "F -3.30 3.75 -2.36", "Si 1.75 2.54 -4.80", "O 0.18 -3.71 -3.29", "O -3.58 -0.48 -3.29", "O 2.95 2.55 -3.73", "F 0.33 4.30 -1.89", "F 4.06 1.12 -1.89", "O -2.44 1.84 -3.90"]}, "run_times": ["the ground state of a slab in VASP, in PBEsol and then r²SCAN and then HSE06, with its answer to a field (110 atoms): 1,226 s on 16 vCPUs (Intel Xeon).", "a core hole of a slab in VASP, in PBEsol and then r²SCAN and then HSE06, 4 runs (110 atoms): 607 to 1,281 s each on 16 vCPUs (AMD EPYC, Intel Xeon)."]}